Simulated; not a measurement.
{"material": "amorphous B₀.₈Si₀.₂O₁.₆ on SiGe", "family": "amorphous insulators on silicon, germanium and other cubic channels", "design": {"channel": "SiGe", "host": "B", "guest": "Si", "share": 0.2, "nitrogen": 0}, "what": "one periodic stack of amorphous B₀.₈Si₀.₂O₁.₆ and SiGe(001), with two interfaces", "formula": "B44Ge44O104Si55", "method": "A stack is periodic, with two abrupt interfaces on SiGe(001), and has no native oxide, interlayer, hydrogen or fixed charge. The insulator has just enough extra anions to take the electrons of the faces' cut bonds. The channel is an unstrained, ordered cell of eight atoms, and not a random alloy. The insulator was melted and quenched between the faces by the learned potential PET-MAD, with every mass set to 25 u, under restraints that keep the channel whole, its back bonds free of anions, the anions apart and the film unpolarised. Then r²SCAN relaxed it for up to about eight steps at one k-point, with the channel's inner planes held, and lined up the two sides by the potentials at their atoms. The insulator's edges are medians over 6 cells of the glass alone, which PET-MAD quenched and r²SCAN relaxed. They are from PBE0 with 1/ε∞ of exact exchange, in one snapshot of PET-MAD's zero-point and 300 K vibrations. The channel's edges are HSE06's at r²SCAN's lattice, with the valence edge raised as spin–orbit coupling raises r²SCAN's. The code is our DFT code, but for the channel's lattice and spin–orbit shift and the glass's ε∞, which are VASP's.", "check_against_measurements": {"summary": "This method failed its check, against internal photoemission from one group on 12 channels and photoemission from seven groups on silicon. Between channels, a change in the insulator's conduction edge over the channel's valence edge was 0.68 eV off (root mean square), where 0.5 was allowed and predicting no change gives 0.70. A change of insulator was 0.69 eV off for electrons, against 0.64, and 0.87 for holes, against 0.92. Without silica, both were about twice as far off as predicting no change. Against internal photoemission, the conduction edges of insulators other than silica lay 0.5 eV too low on silicon, on average, and 0.5 eV too high on germanium. Barriers for holes were 0.7 eV too high on average, and Al₂O₃'s and HfO₂'s on silicon 0.9 to 2.3 eV too high. Nine of the alloy channels weren't compared, SiGe among them. The channel's gap, which the barrier for electrons subtracts, is unchecked, as are the density, the permittivity and the bonds.", "properties": {}}, "caveats": ["The potential feels no long-range field, and it sets where the ions near the interface end up, and so the interface's dipole. Melting eight pairs again in r²SCAN moved their mean barriers by up to 0.7 eV, and the standard errors leave that out.", "A stack has a gap if r²SCAN gives it over 0.3 eV at its one k-point. The others are averaged in, and the mean is unsound if they are the majority.", "By our own rule, a cell is partly crystallised if its cations' strongest Bragg peak is over half a perfect crystal's. Glassy ones have 0.15 to 0.4 of it, and some lie between.", "The hybrid's gaps of these glasses can miss those of real films by about 2 eV either way. Silica's is 9.9 eV against a measured 8.9 (Afanas'ev and Stesmans, 2000)."], "this_stack": {"electron_barrier_ev": 4.067, "hole_barrier_ev": 5.436, "r2scan_gap_at_one_k_point_ev": 1.101}, "mean_of_all_stacks": {"electron_barrier_ev": 3.948, "hole_barrier_ev": 5.555, "percent_with_a_gap": 70.0}, "partly_crystallised": false, "strongest_bragg_peak_of_the_cations": 0.131, "mean_atom_of_the_channel_faces": {"bonds_to_insulator_anions": 2.0, "bonds_to_insulator_cations": 0.0, "bonds_along_the_face": 0.0, "share_with_under_four_bonds": 0.0}, "largest_force_left_ev_angstrom": 0.064, "quench_ps": 13.8, "structure_from_learned_potential": {"lattice_angstrom": [[11.106, 0.0, 0.0], [0.0, 11.106, 0.0], [0.0, 0.0, 33.275]], "sites_fractional": [["Si", 0.0011, 0.9464, 0.426], ["Ge", 0.1982, 0.2543, 0.4259], ["Si", 0.0547, 0.5423, 0.4178], ["Ge", 0.249, 0.7452, 0.4008], ["Si", 0.511, 0.0128, 0.4211], ["Ge", 0.7716, 0.2641, 0.4162], ["Si", 0.5078, 0.4908, 0.4117], ["Ge", 0.7653, 0.7767, 0.4146], ["Si", 0.1271, 0.3902, 0.374], ["Ge", 0.3575, 0.1232, 0.3836], ["Si", 0.1131, 0.8748, 0.3699], ["Ge", 0.3974, 0.6223, 0.3695], ["Si", 0.6261, 0.3638, 0.3733], ["Ge", 0.9011, 0.1151, 0.383], ["Si", 0.625, 0.8918, 0.374], ["Ge", 0.8835, 0.6213, 0.3795], ["Si", 0.0065, 0.2518, 0.3362], ["Ge", 0.2458, 0.004, 0.3344], ["Si", 0.9948, 0.7444, 0.3325], ["Ge", 0.2552, 0.5035, 0.3317], ["Si", 0.4935, 0.2414, 0.336], ["Ge", 0.7592, 0.0119, 0.3351], ["Si", 0.5127, 0.7591, 0.3323], ["Ge", 0.7491, 0.5003, 0.3353], ["Si", 0.1223, 0.125, 0.2921], ["Ge", 0.3778, 0.375, 0.2921], ["Si", 0.1223, 0.625, 0.2921], ["Ge", 0.3778, 0.875, 0.2921], ["Si", 0.6223, 0.125, 0.2921], ["Ge", 0.8778, 0.375, 0.2921], ["Si", 0.6223, 0.625, 0.2921], ["Ge", 0.8778, 0.875, 0.2921], ["Si", 0.0027, 0.0, 0.2503], ["Ge", 0.2472, 0.25, 0.2503], ["Si", 0.0027, 0.5, 0.2503], ["Ge", 0.2472, 0.75, 0.2503], ["Si", 0.5027, 0.0, 0.2503], ["Ge", 0.7472, 0.25, 0.2503], ["Si", 0.5027, 0.5, 0.2503], ["Ge", 0.7472, 0.75, 0.2503], ["Si", 0.1223, 0.375, 0.2086], ["Ge", 0.3778, 0.125, 0.2086], ["Si", 0.1223, 0.875, 0.2086], ["Ge", 0.3778, 0.625, 0.2086], ["Si", 0.6223, 0.375, 0.2086], ["Ge", 0.8778, 0.125, 0.2086], ["Si", 0.6223, 0.875, 0.2086], ["Ge", 0.8778, 0.625, 0.2086], ["Si", 0.0027, 0.25, 0.1669], ["Ge", 0.2472, 0.0, 0.1669], ["Si", 0.0027, 0.75, 0.1669], ["Ge", 0.2472, 0.5, 0.1669], ["Si", 0.5027, 0.25, 0.1669], ["Ge", 0.7472, 0.0, 0.1669], ["Si", 0.5027, 0.75, 0.1669], ["Ge", 0.7472, 0.5, 0.1669], ["Si", 0.1223, 0.125, 0.1252], ["Ge", 0.3778, 0.375, 0.1252], ["Si", 0.1223, 0.625, 0.1252], ["Ge", 0.3778, 0.875, 0.1252], ["Si", 0.6223, 0.125, 0.1252], ["Ge", 0.8778, 0.375, 0.1252], ["Si", 0.6223, 0.625, 0.1252], ["Ge", 0.8778, 0.875, 0.1252], ["Si", 0.9963, 0.0086, 0.0808], ["Ge", 0.251, 0.2412, 0.0834], ["Si", 0.0067, 0.5002, 0.0829], ["Ge", 0.2404, 0.754, 0.0805], ["Si", 0.5039, 0.9999, 0.0841], ["Ge", 0.7464, 0.2456, 0.0835], ["Si", 0.4954, 0.5081, 0.0852], ["Ge", 0.7555, 0.7425, 0.0845], ["Si", 0.1264, 0.3692, 0.0438], ["Ge", 0.3816, 0.1171, 0.0402], ["Si", 0.1121, 0.8834, 0.0383], ["Ge", 0.3798, 0.6335, 0.0401], ["Si", 0.6095, 0.3701, 0.0489], ["Ge", 0.8687, 0.1327, 0.0355], ["Si", 0.6266, 0.8706, 0.0469], ["Ge", 0.8878, 0.6252, 0.0397], ["Si", 0.0016, 0.2655, 0.998], ["Ge", 0.2598, 0.986, 0.9957], ["Si", 0.9731, 0.7804, 0.996], ["Ge", 0.2794, 0.4709, 0.0046], ["Si", 0.4848, 0.2687, 0.003], ["Ge", 0.7479, 0.9726, 0.9979], ["Si", 0.539, 0.7314, 0.0031], ["Ge", 0.7278, 0.5017, 0.01], ["O", 0.3786, 0.8745, 0.835], ["O", 0.0336, 0.6507, 0.6456], ["O", 0.3327, 0.8792, 0.6975], ["B", 0.4796, 0.6279, 0.5573], ["O", 0.1933, 0.5947, 0.6016], ["B", 0.904, 0.7181, 0.5324], ["O", 0.7371, 0.5462, 0.7789], ["O", 0.2426, 0.2388, 0.5882], ["O", 0.6563, 0.9801, 0.9525], ["B", 0.6644, 0.9533, 0.8442], ["B", 0.9111, 0.3417, 0.6125], ["O", 0.646, 0.1405, 0.5902], ["O", 0.1034, 0.5877, 0.9059], ["B", 0.1259, 0.5752, 0.6359], ["O", 0.1137, 0.0691, 0.6202], ["B", 0.2111, 0.3796, 0.6709], ["O", 0.8756, 0.7802, 0.6263], ["O", 0.4062, 0.7221, 0.5465], ["O", 0.0812, 0.9427, 0.4672], ["O", 0.5976, 0.5583, 0.4434], ["O", 0.1063, 0.9709, 0.5463], ["O", 0.7376, 0.4441, 0.9605], ["O", 0.7369, 0.2376, 0.4684], ["O", 0.1693, 0.2657, 0.6631], ["O", 0.4652, 0.9352, 0.9208], ["O", 0.7652, 0.2214, 0.7013], ["O", 0.167, 0.4983, 0.8195], ["O", 0.5263, 0.2276, 0.8999], ["Si", 0.9753, 0.3545, 0.4663], ["B", 0.6079, 0.2175, 0.9303], ["B", 0.1938, 0.5188, 0.9219], ["O", 0.5466, 0.4704, 0.7048], ["O", 0.8783, 0.8733, 0.4353], ["Si", 0.4137, 0.5005, 0.6863], ["O", 0.3172, 0.8428, 0.4363], ["B", 0.4081, 0.8562, 0.7305], ["B", 0.3576, 0.6554, 0.7478], ["O", 0.9146, 0.1686, 0.8403], ["O", 0.487, 0.9549, 0.7275], ["O", 0.9021, 0.634, 0.7427], ["O", 0.425, 0.1705, 0.5607], ["O", 0.4222, 0.238, 0.6279], ["B", 0.0944, 0.4151, 0.8027], ["O", 0.0112, 0.2757, 0.6028], ["O", 0.0442, 0.3323, 0.8286], ["B", 0.8555, 0.2914, 0.6863], ["O", 0.9565, 0.3641, 0.9655], ["O", 0.081, 0.4782, 0.5552], ["O", 0.2474, 0.0697, 0.9491], ["O", 0.7112, 0.0718, 0.6534], ["O", 0.4021, 0.7672, 0.7577], ["O", 0.2856, 0.2682, 0.8592], ["B", 0.8758, 0.055, 0.8304], ["O", 0.5634, 0.2057, 0.6797], ["Si", 0.9397, 0.4663, 0.5451], ["B", 0.4109, 0.9772, 0.6943], ["O", 0.2905, 0.8136, 0.9044], ["B", 0.9662, 0.2477, 0.8144], ["B", 0.7549, 0.2995, 0.8885], ["O", 0.5933, 0.1208, 0.4389], ["O", 0.921, 0.5882, 0.8116], ["O", 0.8477, 0.3241, 0.6468], ["O", 0.0796, 0.8346, 0.6119], ["B", 0.25, 0.5843, 0.8113], ["O", 0.4692, 0.3503, 0.4962], ["O", 0.4905, 0.929, 0.4609], ["O", 0.4061, 0.0628, 0.6661], ["O", 0.2563, 0.4406, 0.8983], ["B", 0.3748, 0.2003, 0.8435], ["O", 0.4692, 0.7146, 0.4627], ["B", 0.2926, 0.7156, 0.5309], ["B", 0.432, 0.9842, 0.8373], ["O", 0.1767, 0.2577, 0.9213], ["Si", 0.0018, 0.8432, 0.8267], ["Si", 0.5681, 0.1959, 0.5539], ["O", 0.6915, 0.9312, 0.6005], ["O", 0.2285, 0.6104, 0.5318], ["O", 0.8641, 0.8687, 0.9829], ["B", 0.1694, 0.1635, 0.9466], ["O", 0.3195, 0.3903, 0.6902], ["O", 0.6791, 0.8371, 0.8571], ["Si", 0.1073, 0.8729, 0.5102], ["O", 0.4337, 0.5345, 0.639], ["O", 0.9232, 0.3611, 0.5114], ["O", 0.6029, 0.1326, 0.5116], ["B", 0.9968, 0.7561, 0.6284], ["O", 0.5845, 0.3439, 0.554], ["Si", 0.1323, 0.2136, 0.6193], ["B", 0.2418, 0.3201, 0.8928], ["O", 0.052, 0.4793, 0.4616], ["O", 0.0677, 0.4095, 0.7621], ["O", 0.9366, 0.2436, 0.7742], ["B", 0.6795, 0.1671, 0.6778], ["B", 0.3613, 0.213, 0.5927], ["O", 0.0186, 0.7609, 0.7861], ["B", 0.773, 0.758, 0.8527], ["B", 0.7966, 0.5847, 0.8128], ["B", 0.6435, 0.1624, 0.4747], ["O", 0.3837, 0.3602, 0.9851], ["O", 0.0074, 0.7674, 0.5164], ["O", 0.9576, 0.9768, 0.8141], ["O", 0.2828, 0.2849, 0.4705], ["B", 0.5154, 0.4116, 0.5285], ["O", 0.9474, 0.3353, 0.7094], ["O", 0.5587, 0.7879, 0.9588], ["O", 0.6408, 0.5796, 0.651], ["O", 0.5536, 0.0021, 0.838], ["O", 0.6184, 0.6123, 0.0009], ["O", 0.5509, 0.6365, 0.5903], ["O", 0.1471, 0.6508, 0.4272], ["B", 0.5629, 0.9039, 0.944], ["O", 0.8781, 0.3771, 0.43], ["O", 0.0572, 0.2368, 0.4542], ["O", 0.4863, 0.5299, 0.532], ["O", 0.6849, 0.7444, 0.4603], ["O", 0.7384, 0.6419, 0.8434], ["O", 0.7283, 0.2268, 0.9213], ["O", 0.2755, 0.667, 0.8403], ["B", 0.1674, 0.5611, 0.5631], ["O", 0.146, 0.4785, 0.6598], ["B", 0.9531, 0.6592, 0.779], ["B", 0.4239, 0.8274, 0.4552], ["O", 0.0413, 0.7316, 0.9558], ["B", 0.7965, 0.5673, 0.7429], ["O", 0.8867, 0.5961, 0.5309], ["O", 0.0785, 0.1613, 0.9752], ["O", 0.1314, 0.8524, 0.8485], ["B", 0.6454, 0.5251, 0.6881], ["O", 0.869, 0.424, 0.5854], ["O", 0.6796, 0.3036, 0.8561], ["Si", 0.2683, 0.8035, 0.856], ["O", 0.3658, 0.62, 0.7088], ["O", 0.91, 0.5786, 0.9347], ["O", 0.3066, 0.5802, 0.7748], ["O", 0.5705, 0.2086, 0.9693], ["O", 0.398, 0.4168, 0.4326], ["O", 0.3332, 0.862, 0.9721], ["O", 0.8189, 0.7899, 0.5504], ["B", 0.6822, 0.0479, 0.6144], ["B", 0.5416, 0.5826, 0.6267], ["O", 0.4823, 0.2541, 0.8319], ["O", 0.2118, 0.5338, 0.9621], ["O", 0.7592, 0.0292, 0.8384], ["B", 0.3825, 0.3533, 0.4677], ["B", 0.0194, 0.6343, 0.9317], ["Si", 0.8645, 0.4401, 0.937], ["B", 0.5855, 0.6745, 0.4572], ["Si", 0.8199, 0.8688, 0.5916], ["B", 0.5648, 0.2609, 0.8614], ["O", 0.8924, 0.792, 0.8551], ["O", 0.355, 0.0811, 0.8381], ["O", 0.9108, 0.9839, 0.5883], ["O", 0.8461, 0.3814, 0.8928], ["B", 0.9828, 0.3281, 0.7483], ["O", 0.7533, 0.5305, 0.7072], ["Si", 0.0554, 0.9672, 0.592], ["B", 0.465, 0.1692, 0.6584], ["B", 0.3612, 0.8711, 0.9312], ["O", 0.242, 0.8147, 0.5128]]}, "structure_after_r2scan": {"lattice_angstrom": [[11.106, 0.0, 0.0], [0.0, 11.106, 0.0], [0.0, 0.0, 33.275]], "sites_fractional": [["Si", 0.9967, 0.9477, 0.4243], ["Ge", 0.196, 0.2546, 0.4243], ["Si", 0.0488, 0.5427, 0.4166], ["Ge", 0.2464, 0.7422, 0.4014], ["Si", 0.5033, 0.0144, 0.4198], ["Ge", 0.7682, 0.2596, 0.4154], ["Si", 0.5065, 0.4898, 0.4107], ["Ge", 0.7612, 0.7801, 0.4139], ["Si", 0.1251, 0.3919, 0.3736], ["Ge", 0.3484, 0.1198, 0.3831], ["Si", 0.1125, 0.8712, 0.37], ["Ge", 0.3965, 0.624, 0.3698], ["Si", 0.624, 0.3608, 0.3731], ["Ge", 0.9004, 0.1157, 0.3826], ["Si", 0.6221, 0.8945, 0.3737], ["Ge", 0.878, 0.6233, 0.3802], ["Si", 0.0058, 0.2518, 0.3356], ["Ge", 0.2427, 0.0003, 0.3333], ["Si", 0.9927, 0.7423, 0.3324], ["Ge", 0.2552, 0.5035, 0.3315], ["Si", 0.4901, 0.2394, 0.3359], ["Ge", 0.7593, 0.0109, 0.3345], ["Si", 0.5119, 0.7596, 0.332], ["Ge", 0.7482, 0.499, 0.3352], ["Si", 0.1223, 0.125, 0.2921], ["Ge", 0.3778, 0.375, 0.2921], ["Si", 0.1223, 0.625, 0.2921], ["Ge", 0.3778, 0.875, 0.2921], ["Si", 0.6223, 0.125, 0.2921], ["Ge", 0.8778, 0.375, 0.2921], ["Si", 0.6223, 0.625, 0.2921], ["Ge", 0.8778, 0.875, 0.2921], ["Si", 0.0027, 0.0, 0.2503], ["Ge", 0.2472, 0.25, 0.2503], ["Si", 0.0027, 0.5, 0.2503], ["Ge", 0.2472, 0.75, 0.2503], ["Si", 0.5027, 0.0, 0.2503], ["Ge", 0.7472, 0.25, 0.2503], ["Si", 0.5027, 0.5, 0.2503], ["Ge", 0.7472, 0.75, 0.2503], ["Si", 0.1223, 0.375, 0.2086], ["Ge", 0.3778, 0.125, 0.2086], ["Si", 0.1223, 0.875, 0.2086], ["Ge", 0.3778, 0.625, 0.2086], ["Si", 0.6223, 0.375, 0.2086], ["Ge", 0.8778, 0.125, 0.2086], ["Si", 0.6223, 0.875, 0.2086], ["Ge", 0.8778, 0.625, 0.2086], ["Si", 0.0027, 0.25, 0.1669], ["Ge", 0.2472, 0.0, 0.1669], ["Si", 0.0027, 0.75, 0.1669], ["Ge", 0.2472, 0.5, 0.1669], ["Si", 0.5027, 0.25, 0.1669], ["Ge", 0.7472, 0.0, 0.1669], ["Si", 0.5027, 0.75, 0.1669], ["Ge", 0.7472, 0.5, 0.1669], ["Si", 0.1223, 0.125, 0.1252], ["Ge", 0.3778, 0.375, 0.1252], ["Si", 0.1223, 0.625, 0.1252], ["Ge", 0.3778, 0.875, 0.1252], ["Si", 0.6223, 0.125, 0.1252], ["Ge", 0.8778, 0.375, 0.1252], ["Si", 0.6223, 0.625, 0.1252], ["Ge", 0.8778, 0.875, 0.1252], ["Si", 0.9954, 0.0086, 0.0808], ["Ge", 0.2513, 0.2409, 0.0837], ["Si", 0.0061, 0.5004, 0.083], ["Ge", 0.2402, 0.7544, 0.0809], ["Si", 0.5033, 0.9998, 0.0845], ["Ge", 0.7459, 0.2463, 0.0841], ["Si", 0.4947, 0.5094, 0.0853], ["Ge", 0.7562, 0.7419, 0.0847], ["Si", 0.1262, 0.3687, 0.044], ["Ge", 0.3819, 0.116, 0.04], ["Si", 0.111, 0.8822, 0.0382], ["Ge", 0.3769, 0.6335, 0.0394], ["Si", 0.6104, 0.3719, 0.0494], ["Ge", 0.8652, 0.1323, 0.0355], ["Si", 0.6257, 0.8693, 0.0477], ["Ge", 0.8869, 0.6238, 0.0387], ["Si", 0.0007, 0.2632, 0.9994], ["Ge", 0.2586, 0.9847, 0.9958], ["Si", 0.9718, 0.7802, 0.9961], ["Ge", 0.2783, 0.4683, 0.0045], ["Si", 0.4855, 0.27, 0.0047], ["Ge", 0.7475, 0.9698, 0.999], ["Si", 0.5391, 0.7301, 0.0044], ["Ge", 0.7258, 0.5019, 0.0094], ["O", 0.3861, 0.8665, 0.8329], ["O", 0.0307, 0.6582, 0.6469], ["O", 0.3054, 0.8895, 0.6821], ["B", 0.4681, 0.6193, 0.554], ["O", 0.1818, 0.6015, 0.5998], ["B", 0.8959, 0.7191, 0.5326], ["O", 0.7295, 0.5582, 0.777], ["O", 0.23, 0.2453, 0.5862], ["O", 0.6545, 0.9814, 0.9538], ["B", 0.6694, 0.951, 0.8433], ["B", 0.8981, 0.3463, 0.6124], ["O", 0.6291, 0.1353, 0.5897], ["O", 0.1096, 0.5939, 0.9051], ["B", 0.1196, 0.5818, 0.635], ["O", 0.1046, 0.0756, 0.6197], ["B", 0.2086, 0.387, 0.6698], ["O", 0.8699, 0.7854, 0.6283], ["O", 0.3944, 0.7146, 0.545], ["O", 0.0742, 0.9444, 0.4665], ["O", 0.5964, 0.5565, 0.4426], ["O", 0.0955, 0.9744, 0.5459], ["O", 0.7379, 0.4467, 0.9595], ["O", 0.7362, 0.2239, 0.4675], ["O", 0.1703, 0.2715, 0.6621], ["O", 0.464, 0.9357, 0.9215], ["O", 0.749, 0.228, 0.7005], ["O", 0.1599, 0.4952, 0.8186], ["O", 0.5282, 0.2208, 0.903], ["Si", 0.9711, 0.3534, 0.465], ["B", 0.6114, 0.2129, 0.9332], ["B", 0.1965, 0.5197, 0.9209], ["O", 0.5367, 0.4961, 0.705], ["O", 0.8725, 0.878, 0.4346], ["Si", 0.4037, 0.5186, 0.6856], ["O", 0.3112, 0.8383, 0.4382], ["B", 0.3184, 0.8854, 0.7239], ["B", 0.3059, 0.675, 0.7419], ["O", 0.9198, 0.1551, 0.8371], ["O", 0.3653, 0.0013, 0.7311], ["O", 0.9008, 0.6352, 0.7421], ["O", 0.4125, 0.1741, 0.5587], ["O", 0.4134, 0.2582, 0.6238], ["B", 0.0873, 0.4121, 0.8016], ["O", 0.0007, 0.2816, 0.6053], ["O", 0.0413, 0.3257, 0.8269], ["B", 0.8401, 0.2972, 0.6857], ["O", 0.9546, 0.3615, 0.967], ["O", 0.0705, 0.4769, 0.5561], ["O", 0.2487, 0.0734, 0.9498], ["O", 0.6926, 0.0757, 0.654], ["O", 0.297, 0.7962, 0.7502], ["O", 0.2814, 0.2554, 0.8627], ["B", 0.8802, 0.0438, 0.8248], ["O", 0.5486, 0.2192, 0.6769], ["Si", 0.9308, 0.4657, 0.5438], ["B", 0.3562, 0.003, 0.6889], ["O", 0.2973, 0.8073, 0.9022], ["B", 0.966, 0.2395, 0.8122], ["B", 0.7557, 0.2948, 0.8906], ["O", 0.576, 0.1279, 0.4386], ["O", 0.9147, 0.5828, 0.8108], ["O", 0.8319, 0.3307, 0.6463], ["O", 0.0723, 0.8416, 0.6125], ["B", 0.2355, 0.5862, 0.8083], ["O", 0.4741, 0.3438, 0.4919], ["O", 0.4884, 0.9267, 0.4589], ["O", 0.3865, 0.0834, 0.6609], ["O", 0.2564, 0.4402, 0.8967], ["B", 0.3736, 0.1918, 0.8469], ["O", 0.468, 0.7121, 0.4623], ["B", 0.2801, 0.7137, 0.5297], ["B", 0.4361, 0.9775, 0.8378], ["O", 0.1766, 0.2647, 0.925], ["Si", 0.0096, 0.8364, 0.8253], ["Si", 0.5572, 0.1929, 0.5524], ["O", 0.6832, 0.9295, 0.6023], ["O", 0.2139, 0.6096, 0.5299], ["O", 0.8624, 0.8674, 0.9822], ["B", 0.1697, 0.1659, 0.9485], ["O", 0.3148, 0.4037, 0.6902], ["O", 0.6902, 0.8436, 0.8624], ["Si", 0.0973, 0.8761, 0.5097], ["O", 0.4249, 0.5468, 0.6381], ["O", 0.9183, 0.3599, 0.5103], ["O", 0.5963, 0.1283, 0.511], ["B", 0.9914, 0.7628, 0.6296], ["O", 0.577, 0.3406, 0.5523], ["Si", 0.1242, 0.2199, 0.6189], ["B", 0.2413, 0.3191, 0.8946], ["O", 0.046, 0.4785, 0.4605], ["O", 0.0566, 0.4106, 0.7612], ["O", 0.9336, 0.2383, 0.7721], ["B", 0.6629, 0.1753, 0.6765], ["B", 0.35, 0.2237, 0.5897], ["O", 0.028, 0.7466, 0.7866], ["B", 0.779, 0.7612, 0.8538], ["B", 0.7907, 0.5893, 0.8114], ["B", 0.6354, 0.1595, 0.4739], ["O", 0.3851, 0.3593, 0.9853], ["O", 0.9959, 0.7721, 0.516], ["O", 0.9629, 0.9656, 0.8091], ["O", 0.2833, 0.2812, 0.4688], ["B", 0.51, 0.4056, 0.5255], ["O", 0.9335, 0.3393, 0.7087], ["O", 0.5551, 0.79, 0.9603], ["O", 0.6351, 0.582, 0.6475], ["O", 0.5574, 0.9974, 0.8379], ["O", 0.6141, 0.6091, 0.999], ["O", 0.5452, 0.6259, 0.5857], ["O", 0.141, 0.6506, 0.4272], ["B", 0.561, 0.9052, 0.9452], ["O", 0.8702, 0.3753, 0.4302], ["O", 0.054, 0.2368, 0.4525], ["O", 0.4703, 0.5213, 0.5289], ["O", 0.6835, 0.7432, 0.4597], ["O", 0.736, 0.6498, 0.8421], ["O", 0.7316, 0.2221, 0.9235], ["O", 0.2745, 0.663, 0.8373], ["B", 0.1558, 0.5622, 0.562], ["O", 0.1417, 0.483, 0.6578], ["B", 0.9535, 0.6522, 0.7787], ["B", 0.4214, 0.8245, 0.4548], ["O", 0.0404, 0.7325, 0.9557], ["B", 0.7907, 0.5766, 0.7412], ["O", 0.8805, 0.5967, 0.5298], ["O", 0.0772, 0.1589, 0.9764], ["O", 0.138, 0.8519, 0.847], ["B", 0.6376, 0.5399, 0.6863], ["O", 0.8572, 0.4236, 0.5837], ["O", 0.6786, 0.2975, 0.8584], ["Si", 0.2735, 0.7987, 0.8541], ["O", 0.3487, 0.6396, 0.7055], ["O", 0.9173, 0.5734, 0.9339], ["O", 0.2739, 0.5909, 0.7692], ["O", 0.5756, 0.2095, 0.9722], ["O", 0.3933, 0.4192, 0.4311], ["O", 0.3247, 0.8597, 0.9703], ["O", 0.812, 0.7876, 0.5526], ["B", 0.6678, 0.0466, 0.6149], ["B", 0.5347, 0.5842, 0.6236], ["O", 0.4799, 0.2481, 0.8356], ["O", 0.2129, 0.5305, 0.9612], ["O", 0.7617, 0.019, 0.8289], ["B", 0.3821, 0.3501, 0.465], ["B", 0.0236, 0.6345, 0.9314], ["Si", 0.8666, 0.4377, 0.9375], ["B", 0.5845, 0.6729, 0.4565], ["Si", 0.8124, 0.87, 0.5928], ["B", 0.564, 0.2546, 0.8646], ["O", 0.8999, 0.7894, 0.8544], ["O", 0.3572, 0.0716, 0.8414], ["O", 0.9013, 0.9867, 0.5888], ["O", 0.848, 0.3757, 0.8937], ["B", 0.9736, 0.3279, 0.747], ["O", 0.7461, 0.5468, 0.705], ["Si", 0.0465, 0.9725, 0.5916], ["B", 0.45, 0.1881, 0.6548], ["B", 0.3606, 0.8686, 0.9305], ["O", 0.2308, 0.8159, 0.5138]]}, "definitions": "The barrier for holes is the channel's valence edge less the insulator's, and that for electrons is the insulator's conduction edge less the channel's. By our own rule, the glass's valence edge passes over one filled level for every 20 anions, which in oxides usually puts it 0.2 to 0.7 eV under the highest, and with nitrogen can put it further. Its conduction edge passes over up to as many empty levels that are spread over fewer than ten atoms.", "run_times": ["r²SCAN and HSE06 on the channel's crystal in our DFT code (8 atoms): 40 s on 16 vCPUs (AMD EPYC).", "melt, quench and vibrations of the glass with PET-MAD, 6 runs (130 atoms): 3,027 to 3,882 s each on 4 vCPUs (AMD EPYC).", "r²SCAN relaxation of the glass in our DFT code, 6 runs (130 atoms): 197 to 810 s each on 16 vCPUs (AMD EPYC, Intel Xeon).", "levels of the glass in our DFT code, once with HSE06 and twice with dielectric-dependent PBE0, 6 runs (130 atoms): 247 to 446 s each on 16 vCPUs (AMD EPYC).", "melt and quench of the insulator on the channel with PET-MAD, 10 runs (247 atoms): 593 to 1,406 s each on 16 vCPUs (AMD EPYC, Intel Xeon).", "r²SCAN relaxation of the stack in our DFT code, 10 runs (247 atoms): 156 to 352 s each on 16 vCPUs (AMD EPYC, Intel Xeon)."]}